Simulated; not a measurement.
{"formula": "Mg5Ru", "space_group": "C2/m", "property": "Bader charges", "method": {"name": "r²SCAN, with Bader's analysis of the density", "program": "our DFT code", "known_error": "In our tests on over 100 crystals, our DFT code's and VASP's mean charges of an element differed by 0.01 e in the median, and by about 0.3 e at most, in perchlorates, where our DFT code's match a calculation with all the electrons."}, "notes": ["Sites are numbered by element in the order of the structure's list, and are given only where an element's atoms differ by 0.05 e or more.", "A Bader charge is not an oxidation state: in a salt it's usually smaller, and in an alloy it also counts how the atoms share the space.", "Our own script averages the atoms' charges, and gives any maximum of the density on a bond between two like atoms of a non-metal or metalloid to those atoms.", "Electrons between the atoms, as in an electride, count as an atom's unless the density has a maximum there."], "values": {"mean_charges_e": {"Mg": 1.11, "Ru": -5.56}, "charges_of_unlike_sites_e": {"Mg1": 0.44, "Mg2": 1.23, "Mg3": 1.33}, "mean_basin_volumes_Å3": {"Mg": 10.7, "Ru": 61.9}}, "structure": {"cell": {"a": 10.691, "b": 3.369, "c": 6.786, "beta": 108.83}, "sites": [["Mg", "2a", 0, 0, 0], ["Mg", "4i", 0.3425, 0, 0.2043], ["Mg", "4i", 0.3525, 0, 0.6428], ["Ru", "2c", 0, 0, 0.5]], "relaxed_in": "r²SCAN", "starting_structure": "a calculated one from the Alexandria database"}, "ground_state": {"method": "r²SCAN", "program": "our DFT code", "energy_above_hull_meV_per_atom": 54, "magnetic_order": "none"}, "run_times": {"this_property": ["Our DFT code, r²SCAN single point with Bader charges (6 atoms, 864 k-points): 38 s on 4 vCPUs (AMD EPYC)."]}}